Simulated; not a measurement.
{"formula": "BaWF7", "space_group": "P2_1/m", "property": "electronic permittivity and Born charges", "method": {"name": "HSE06 perturbation theory, with the ions held, on the structure from r²SCAN+U (U = 3 eV on W), in its magnetic order", "program": "dft", "known_error": "In our tests of HSE06 on 15 magnetic insulators, beside four in which it gave no value or didn't finish, the electronic permittivity was typically 6% from the measured one, and no crystal's mean error was much over 10%, except in two compounds of Eu, whose values were 20 and 51% too high, but no tested crystal had a moment on a 4d or 5d metal."}, "notes": ["The indices and the reflectance, at normal incidence, hold well below the gap and above the vibrations, and the polarisability is by Clausius and Mossotti's relation. A single permittivity is a mean over directions, and the single index and the reflectance follow from the mean electronic permittivity. The principal indices are listed lowest first, and the birefringence is their spread.", "Tensors have x along a and y in the plane of a and b, and a Born tensor is that of the atom at its site's listed position, with a row for each direction of the field. An element's sites are numbered in the structure's order.", "The values leave out spin–orbit coupling.", "The remaining notes are on the crystal's structure and ground state.", "The gap in r²SCAN+U may be too narrow, but a U on Mo or W can also open a gap in a crystal that is really a metal.", "The magnetic orders were compared without spin–orbit coupling, which is strong on W, and can change which is lowest.", "r²SCAN+U can choose the wrong magnetic order, or give one to a crystal that really has none.", "A U can give moments to a compound with one d electron that really has none, as it does the metal SrVO₃, and VO₂, whose ions really pair."], "caution": "Some of these results are doubtful; see the notes after them.", "values": {"electronic_permittivity": 2.42, "refractive_index": 1.55, "principal_refractive_indices": [1.544, 1.546, 1.573], "birefringence": 0.029, "reflectance_below_the_gap": 0.047, "electronic_polarisability_Å3_per_formula_unit": 9.94, "electronic_permittivity_tensor": [[2.39, 0, 0.02], [0, 2.39, 0], [0.02, 0, 2.47]], "born_charges_e": [{"site": "Ba", "mean": 2.89, "tensor": [[2.79, 0, -0.09], [0, 2.86, 0], [0.1, 0, 3.02]]}, {"site": "W", "mean": 4.94, "tensor": [[4.88, 0, 0.35], [0, 4.91, 0], [0.16, 0, 5.04]]}, {"site": "F1", "mean": -1.07, "tensor": [[-1.38, 0, 0.66], [0, -0.45, 0], [0.75, 0, -1.38]]}, {"site": "F2", "mean": -1.14, "tensor": [[-1.02, 0, 0.49], [0, -0.68, 0], [0.49, 0, -1.73]]}, {"site": "F3", "mean": -1.07, "tensor": [[-0.9, 0, -0.57], [0, -0.45, 0], [-0.56, 0, -1.87]]}, {"site": "F4", "mean": -1.18, "tensor": [[-1.13, -0.55, -0.42], [-0.5, -1.41, -0.32], [-0.42, -0.28, -1.01]]}, {"site": "F5", "mean": -1.09, "tensor": [[-1.06, -0.75, -0.01], [-0.73, -1.69, 0.18], [-0.05, -0.05, -0.52]]}]}, "structure": {"cell": {"a": 5.029, "b": 7.491, "c": 6.912, "beta": 94.13}, "sites": [["Ba", "2e", 0.0339, 0.25, 0.2986], ["W", "2e", 0.4561, 0.25, 0.7751], ["F", "2e", 0.1499, 0.25, 0.9326], ["F", "2e", 0.5799, 0.25, 0.5104], ["F", "2e", 0.6128, 0.25, 0.0441], ["F", "4f", 0.2013, 0.0799, 0.6434], ["F", "4f", 0.321, 0.5421, 0.2064]], "relaxed_in": "r²SCAN+U (U = 3 eV on W)", "starting_structure": "a guess, made by putting other elements into another crystal's structure, and relaxing or resizing it with learned potentials"}, "ground_state": {"method": "r²SCAN+U", "program": "dft", "energy_above_hull_meV_per_atom": 0, "magnetic_order": "ferromagnetic", "kind_of_order_is_decided_in_this_method": false}, "notes_on_the_results": {"notes": ["The structure's stability wasn't tested in HSE06. In r²SCAN+U a vibration at Γ is imaginary, at 64i cm⁻¹.", "The remaining notes are on the crystal's structure and ground state.", "Learned potentials relaxed some other structures of this formula and put them higher, and DFT didn't calculate them, so one may still be lower.", "The magnetic order is undecided, since the lowest states are too close to rank with confidence.", "The gap depends on the order: in r²SCAN+U and on the same k-points, another state, with opposed spins and no net moment, has a gap that is 0.07 eV wider."]}, "run_times": {"this_property": ["HSE06 single point (18 atoms, 20 k-points, spin-polarised): 3.4 min on 16 vCPUs (Intel Xeon).", "HSE06 DFPT permittivity and Born charges with their ground state (18 atoms, 20 k-points, further k-points of its own for the field's response, spin-polarised): 11 min on 32 vCPUs (Intel Xeon).", "Together these used 6.7 vCPU-hours."]}}